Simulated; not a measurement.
{"molecule": "OsMe4", "what": "How tetramethylosmium ionises, takes up an electron and breaks into ions, in the gas", "formula": "C4H12Os", "ligands": {"Me": "methyl"}, "about": "Each species is calculated as one molecule in vacuum, in its lowest form found. Molecules are chosen to fill series, and some have never been made.", "series": ["The ions of MMe4, in the gas", "The ions of OsX4, in the gas", "The ions of OsMeₙ, in the gas", "Ions by the loss of Me from MMe4, in the gas", "Ions by the loss of X from OsX4, in the gas", "Ions by the loss of Me from OsMeₙ, in the gas"], "method": {"program": "PySCF 2.15.1, with density fitting. Our own code converges most of its orbitals, by direct minimisation, moves the atoms, and does some of its sums in a faster order.", "structures": "Relaxed in ωB97X-D3(BJ) and def2-TZVP (def2-SVP on C and H past 12 atoms), with core potentials beyond Kr, and with diffuse s and p functions for an anion. Differences of its forces gave the harmonic vibrations. Hirshfeld's charges and spins rest on spherical, spin-restricted Hartree–Fock atoms in their ground configurations, with fractional fillings.", "search": "A neutral's shapes, conformers and spins were searched with the learned potential OrbMol-v2, and then with DFT. Each ion was relaxed in its likely spins, first in def2-SVP, from the neutral's structure, from forms that the potential proposed and, with up to 8 atoms, from stretched and bent ones. It's the lowest form that any start reached, even if its bonds changed. Other isomers weren't searched for, and may lie lower.", "energies": "Differences of single points on those structures, with all electrons and scalar relativity (X2C), in x2c-TZVPPall with diffuse s, p and d functions (on H, x2c-TZVPall with a diffuse s). Each electronic state is the lowest found in ωB97X-D3(BJ), and the other methods start from it. Open shells are unrestricted, and so is a singlet where that was found to lower it. The main method is ωB97M-V, whose VV10 term is added after convergence, and B2GP-PLYP is a double hybrid. Each species has the spin that is lowest in ωB97M-V, unless all three other functionals put another lower. PBE0, and r²SCAN more so, tend to spread a hole or an extra electron too widely, which makes such ions too stable. An anion counts only if it holds its electron, in ωB97M-V and at its own structure, since the energy of one that doesn't depends on the basis.", "CCSD(T)": "On BHandHLYP's determinant of the same state, in x2c-QZVPPall with diffuse s to f functions (on H, x2c-TZVPPall with diffuse s and p). The empty orbitals are cut to the natural ones with fillings over about 10⁻⁴, and MP2 adds the rest. The valence is correlated, with the outer core of groups 1 to 12 and the filled d shell of groups 13 and 14. It isn't extrapolated to a complete basis.", "shared_terms": "Every method's value includes the same spin–orbit shift, from two-component X2C with Boettger's screening, in a split-valence basis, with 30% exact and 70% non-collinear Slater exchange, whose spin part is scaled where a transition metal's spin would otherwise change. In tests that scaling itself lowered a state by up to 0.14 eV (2% of an ionisation energy), and which states had it isn't recorded. The shift can also miss much of a degenerate level's lowering, which matters most in small radicals of heavy metals. Adiabatic values and thresholds are for 0 K, with the same unscaled zero-point energies. Vertical ones have none. An affinity is positive where the anion lies below the neutral.", "neutrals_whose_search_was_refined_in_PBE0-D3(BJ)_in_dft": ["CH3"]}, "checks_against_measurements": ["On 24 measured vertical ionisation energies of transition metals' compounds (d⁰ and d¹⁰ halides and oxides, metallocenes and two carbonyls), ωB97M-V is off by a mean of 0.22 eV (2.3%), which passes the limit of 5% that was set beforehand, as do its trends. It had no case like this one, so this counts as unchecked.", "On 23 measured adiabatic ionisation energies of transition metals' compounds (small oxides, carbonyls, Cp compounds and three monofluorides), ωB97M-V is off by a mean of 0.22 eV (2.9%), which passes the limit of 5% that was set beforehand, as do its trends. It had no case like this one, so this counts as unchecked.", "On 36 measured adiabatic electron affinities of transition metals' compounds (mostly oxides and carbonyls, with only two halides), ωB97M-V is off by a mean of 0.20 eV (9.8%), which passes the limit of 12% that was set beforehand, as do its trends. It had no case like this one, so this counts as unchecked.", "On 14 measured vertical detachment energies (two thirds of them of metal halides' closed-shell anions), ωB97M-V is off by a mean of 0.13 eV (2.7%), but that is too few to judge. It gave no value for 1 more. Its mean signed error is -2.0%, and its largest is 0.22 eV. Its differences between related molecules are 17% off, and 5 of the 5 that are clearly not zero have the right sign. The other methods' mean errors are PBE0-D3(BJ) 11.1% on 14, r²SCAN-D4 15.0% on 14, B2GP-PLYP-D3(BJ) 5.4% on 14, CCSD(T) 1.2% on 14.", "On 16 measured thresholds of dissociative ionisation (of halomethanes, three hydrides and three carbonyls), ωB97M-V is off by a mean of 0.25 eV (2.1%), which passes the limit of 3% that was set beforehand, as do its trends. It had no case like this one, so this counts as unchecked.", "Vertical affinities and the other thresholds have no check of their own."], "check_of_the_search": "120 of these molecules, of up to 25 atoms, were drawn at random and calculated again from other starts, with twice the search. Of 63 main-group ones, 59 kept their ionisation energies and adiabatic affinity within 0.05 eV (about 0.5% of an ionisation energy), and in 1 a value changed by over 0.2 eV or only one search found the ion. Of 57 with a transition metal, 54 kept their ionisation energies and adiabatic affinity within 0.05 eV (about 0.5% of an ionisation energy), and in none a value changed by over 0.2 eV or only one search found the ion.", "check_in_a_second_code": "Psi4 1.11 repeated ωB97M-V's single points for 56 small molecules drawn at random, from its own first guess and with no search for the electronic state. Of 99 adiabatic ionisation energies and affinities, 88 agree within 0.02 eV (about 0.2% of an ionisation energy, or 1% of an affinity), and 9 differ by over 0.1 eV. In 8 of those Psi4's total energies are the higher, as they would be if it stopped in a higher state. The median difference is 0.3 meV. ", "doubts": ["Some of these results are doubtful; see the notes after them."], "ionisation": {"vertical_ionisation_energy": {"eV": {"ωB97M-V": 7.27, "PBE0-D3(BJ)": 7.14, "r²SCAN-D4": 7.03, "B2GP-PLYP-D3(BJ)": 7.22, "CCSD(T)": 7.32}, "agreement": "They agree on its sign, and span 0.29 eV (4% of ωB97M-V's).", "of_which_eV": {"spin–orbit": 0.06}}, "adiabatic_ionisation_energy": {"eV": {"ωB97M-V": 7.18, "PBE0-D3(BJ)": 7.04, "r²SCAN-D4": 6.94, "B2GP-PLYP-D3(BJ)": 7.13, "CCSD(T)": 7.24}, "agreement": "They agree on its sign, and span 0.30 eV (4% of ωB97M-V's).", "of_which_eV": {"zero-point": 0.0, "spin–orbit": 0.06}}, "the_ion's_relaxation_from_the_neutral's_structure_in_ωB97M-V_eV": -0.09, "the_orbital_that_is_emptied_in_ωB97M-V": {"percent_on": {"Os 5d": 87, "H 1s": 11}, "rms_radius_Å": 1.4, "without_that_electron_it_is_a": "doublet"}}, "attachment": {"adiabatic_electron_affinity": {"eV": {"ωB97M-V": 0.32, "PBE0-D3(BJ)": 0.1, "r²SCAN-D4": 0.07, "B2GP-PLYP-D3(BJ)": 0.13, "CCSD(T)": 0.33}, "agreement": "They agree on its sign, and span 0.26 eV (81% of ωB97M-V's).", "of_which_eV": {"zero-point": 0.12, "spin–orbit": 0.04}}, "anion's_vertical_detachment_energy": {"eV": {"ωB97M-V": 1.38, "PBE0-D3(BJ)": 1.27, "r²SCAN-D4": 1.17, "B2GP-PLYP-D3(BJ)": 1.33, "CCSD(T)": 1.37}, "agreement": "They agree on its sign, and span 0.21 eV (15% of ωB97M-V's).", "of_which_eV": {"spin–orbit": -0.15}}, "the_extra_electron's_orbital_in_the_relaxed_anion_in_ωB97M-V": {"percent_on": {"Os 5d": 70, "C 2p": 19, "H 1s": 6}, "rms_radius_Å": 1.7, "note": "One of the two states is a broken-symmetry singlet, which can make this orbital too local.", "without_that_electron_it_is_a": "singlet"}, "notes": ["At the neutral's structure, OsMe4⁻ isn't bound in these calculations, so no vertical affinity is given."]}, "breaking": {"a_threshold_is": "The least energy that an electron has to bring, for two parts at rest in their lowest forms. An ion can appear later than that, since no barrier or rate of breaking is calculated, and attachment happens only at the molecule's resonances, which aren't calculated either. A negative threshold means that the step gives out energy. To break a bond into neutrals or an ion pair, an electron usually has to excite the molecule first, which can take several eV more than the energy given. Only the breaks that are listed were calculated, and another, such as one within a ligand or the loss of H2 or HX, may need less.", "breaks": [{"parts": [{"species": "OsMe3", "name": "trimethylosmium", "spins": {"OsMe3": "doublet", "OsMe3⁺": "triplet", "OsMe3⁻": "singlet"}, "in_ωB97M-V_eV": {"adiabatic ionisation energy": 7.15, "adiabatic electron affinity": 0.72}}, {"species": "CH3", "name": "methyl radical", "spins": {"CH3": "doublet", "CH3⁺": "singlet", "CH3⁻": "singlet"}, "in_ωB97M-V_eV": {"adiabatic ionisation energy": 9.74, "adiabatic electron affinity": 0.05}}], "thresholds": [{"bond dissociation energy at 0 K": "OsMe4 → OsMe3 + CH3", "eV": {"ωB97M-V": 2.91, "PBE0-D3(BJ)": 2.95, "r²SCAN-D4": 2.89, "B2GP-PLYP-D3(BJ)": 3.0, "CCSD(T)": 2.97}, "agreement": "They agree on its sign, and span 0.11 eV (4% of ωB97M-V's).", "of_which_eV": {"zero-point": -0.2, "spin–orbit": -0.16}}, {"dissociative ionisation": "e⁻ + OsMe4 → OsMe3⁺ + CH3 + 2 e⁻", "eV": {"ωB97M-V": 10.06, "PBE0-D3(BJ)": 10.01, "r²SCAN-D4": 9.84, "B2GP-PLYP-D3(BJ)": 10.12, "CCSD(T)": 10.15}, "agreement": "They agree on its sign, and span 0.31 eV (3% of ωB97M-V's).", "of_which_eV": {"zero-point": -0.2, "spin–orbit": -0.12}, "dissociation_energy_of_OsMe4⁺_into_these_in_ωB97M-V_eV": 2.88}, {"dissociative ionisation": "e⁻ + OsMe4 → OsMe3 + CH3⁺ + 2 e⁻", "eV": {"ωB97M-V": 12.65, "PBE0-D3(BJ)": 12.94, "r²SCAN-D4": 13.04, "B2GP-PLYP-D3(BJ)": 12.77, "CCSD(T)": 12.78}, "agreement": "They agree on its sign, and span 0.39 eV (3% of ωB97M-V's).", "of_which_eV": {"zero-point": -0.16, "spin–orbit": -0.16}, "dissociation_energy_of_OsMe4⁺_into_these_in_ωB97M-V_eV": 5.47}, {"dissociative attachment": "e⁻ + OsMe4 → OsMe3⁻ + CH3", "eV": {"ωB97M-V": 2.2, "PBE0-D3(BJ)": 2.26, "r²SCAN-D4": 2.16, "B2GP-PLYP-D3(BJ)": 2.12, "CCSD(T)": 1.98}, "agreement": "They agree on its sign, and span 0.28 eV (13% of ωB97M-V's).", "of_which_eV": {"zero-point": -0.28, "spin–orbit": -0.01}, "dissociation_energy_of_OsMe4⁻_into_these_in_ωB97M-V_eV": 2.51}, {"dissociative attachment": "e⁻ + OsMe4 → OsMe3 + CH3⁻", "eV": {"ωB97M-V": 2.86, "PBE0-D3(BJ)": 3.02, "r²SCAN-D4": 3.02, "B2GP-PLYP-D3(BJ)": 3.05, "CCSD(T)": 2.92}, "agreement": "They agree on its sign, and span 0.19 eV (7% of ωB97M-V's).", "of_which_eV": {"zero-point": -0.23, "spin–orbit": -0.16}, "dissociation_energy_of_OsMe4⁻_into_these_in_ωB97M-V_eV": 3.18}, {"ion pair": "e⁻ + OsMe4 → OsMe3⁺ + CH3⁻ + e⁻", "eV": {"ωB97M-V": 10.01, "PBE0-D3(BJ)": 10.08, "r²SCAN-D4": 9.97, "B2GP-PLYP-D3(BJ)": 10.17, "CCSD(T)": 10.1}, "agreement": "They agree on its sign, and span 0.20 eV (2% of ωB97M-V's).", "of_which_eV": {"zero-point": -0.24, "spin–orbit": -0.12}}]}], "notes": ["In ωB97M-V the lowest dissociative ionisation here is e⁻ + OsMe4 → OsMe3⁺ + CH3 + 2 e⁻, at 10.06 eV. It's the lowest in the other methods too.", "In ωB97M-V the lowest dissociative attachment here is e⁻ + OsMe4 → OsMe3⁻ + CH3, at 2.20 eV. It's the lowest in the other methods too."]}, "structures": [{"species": "OsMe4", "spin": "singlet", "spins_relaxed": ["singlet", "triplet", "quintet"], "starts_relaxed": {"by the learned potential": 30, "by DFT": 3}, "in_ωB97X-D3(BJ)": {"parts": [{"part": "Os", "count": 1, "Hirshfeld_charge_e": 0.37}, {"part": "Me", "count": 4, "distances_Å": {"Os–C": 2.013}, "Hirshfeld_charge_e": -0.09}], "angles_degrees": {"C–Os–C": [109, 110]}, "zero_point_energy_eV": 3.916, "atoms_Å": "Os 0.000 0.000 0.000; C -0.123 -1.899 0.655; H 0.879 -2.370 0.684; H -0.551 -1.935 1.676; H -0.769 -2.503 -0.012; C 1.181 1.063 1.236; H 1.263 2.112 0.893; H 2.200 0.630 1.273; H 0.770 1.066 2.264; C -1.840 0.816 -0.036; H -2.508 0.247 -0.711; H -2.289 0.815 0.976; H -1.797 1.863 -0.394; C 0.781 0.021 -1.855; H 0.147 -0.559 -2.554; H 0.857 1.057 -2.237; H 1.795 -0.424 -1.859"}}, {"species": "OsMe4⁺", "spin": "doublet", "⟨S²⟩_in_ωB97M-V": 0.76, "spins_relaxed": ["doublet", "quartet"], "starts_relaxed": {"by the learned potential": 22, "by DFT": 3}, "in_ωB97X-D3(BJ)": {"parts": [{"part": "Os", "count": 1, "Hirshfeld_charge_e": 0.6, "Hirshfeld_spin": 0.85}, {"part": "Me", "count": 4, "distances_Å": {"Os–C": 1.991}, "Hirshfeld_charge_e": 0.1, "Hirshfeld_spin": 0.04}], "angles_degrees": {"C–Os–C": [108, 110]}, "zero_point_energy_eV": 3.915, "atoms_Å": "Os 0.000 0.000 0.000; C -0.043 -1.889 0.627; H 0.971 -2.326 0.616; H -0.416 -1.852 1.669; H -0.734 -2.490 0.011; C 1.182 1.082 1.181; H 1.244 2.124 0.822; H 2.182 0.611 1.118; H 0.826 1.048 2.226; C -1.832 0.777 0.059; H -2.446 0.152 -0.618; H -2.246 0.728 1.082; H -1.825 1.818 -0.309; C 0.691 0.029 -1.866; H 0.032 -0.552 -2.535; H 0.682 1.093 -2.174; H 1.726 -0.355 -1.906"}}, {"species": "OsMe4⁻", "spin": "doublet", "⟨S²⟩_in_ωB97M-V": 0.76, "spins_relaxed": ["doublet", "quartet", "sextet"], "electronic_energies_of_other_low_spins_over_this_one_eV": {"quartet": {"ωB97M-V": 0.25, "PBE0-D3(BJ)": 0.35, "r²SCAN-D4": 0.38, "B2GP-PLYP-D3(BJ)": 0.42}}, "starts_relaxed": {"by the learned potential": 40, "by DFT": 6}, "in_ωB97X-D3(BJ)": {"parts": [{"part": "Os", "count": 1, "Hirshfeld_charge_e": 0.15, "Hirshfeld_spin": 0.81}, {"part": "Me", "count": 2, "distances_Å": {"Os–C": 2.15}, "Hirshfeld_charge_e": -0.36, "Hirshfeld_spin": 0.08}, {"part": "Me", "count": 2, "distances_Å": {"Os–C": 2.02}, "Hirshfeld_charge_e": -0.22, "Hirshfeld_spin": 0.02}], "angles_degrees": {"C–Os–C": [95, 126, 157]}, "zero_point_energy_eV": 3.793, "atoms_Å": "Os 0.000 0.000 0.000; C -0.639 -2.053 -0.021; H 0.179 -2.796 -0.133; H -1.237 -2.365 0.863; H -1.302 -2.183 -0.906; C 1.033 1.748 0.708; H 0.793 2.579 0.007; H 2.141 1.662 0.722; H 0.726 2.095 1.719; C -1.852 0.762 0.266; H -2.684 0.223 -0.229; H -1.963 0.597 1.371; H -1.970 1.850 0.086; C 1.009 -0.107 -1.747; H 0.579 -0.767 -2.527; H 1.297 0.858 -2.212; H 1.953 -0.594 -1.386"}}], "notes_on_the_results": {"doubts": ["In ωB97M-V, OsMe4 at the anion's structure is a mixture of spins (⟨S²⟩ is 0.30, against 0.00 for a pure singlet), and no energy is corrected for that."]}, "run_times": ["search over shapes, conformers and spins, with the learned potential OrbMol-v2, 2 runs (13 to 17 atoms): 36 to 57 s each on 4 vCPUs (AMD EPYC).", "ωB97X-D3(BJ) relaxations of a neutral species, with its vibrations, and its single points in four functionals and with spin–orbit coupling, and its ions at that structure, its Hartree–Fock orbitals and its dipole in small fields, in PySCF, 2 runs (13 to 17 atoms): 652 to 1,030 s each on 8 vCPUs (AMD EPYC).", "CCSD(T) in a quadruple-zeta basis, in PySCF, 11 runs (13 to 17 atoms): 282 to 5,371 s each on 16 vCPUs (AMD EPYC, Intel Xeon).", "search over the ions' shapes, conformers and spins, with the learned potential OrbMol-v2, 3 runs (4 to 17 atoms): 24 to 71 s each on 4 vCPUs (AMD EPYC).", "ωB97X-D3(BJ) relaxations of a cation, with its vibrations, and its single points in four functionals and with spin–orbit coupling, in PySCF, 2 runs (13 to 17 atoms): 517 to 673 s each on 8 vCPUs (AMD EPYC).", "ωB97X-D3(BJ) relaxations of an anion, with its vibrations, and its single points in four functionals and with spin–orbit coupling, in PySCF, 2 runs (13 to 17 atoms): 537 to 1,688 s each on 8 vCPUs (AMD EPYC, Intel Xeon).", "ωB97X-D3(BJ) relaxations of a neutral species, with its vibrations, and its single points in four functionals and with spin–orbit coupling, and its ions at that structure, its Hartree–Fock orbitals and its dipole in small fields, in PySCF (4 atoms): 35 s on 4 vCPUs (AMD EPYC).", "CCSD(T) in a quadruple-zeta basis, in PySCF, 3 runs (4 atoms): 9 to 14 s each on 4 vCPUs (AMD EPYC).", "ωB97X-D3(BJ) relaxations of a cation, with its vibrations, and its single points in four functionals and with spin–orbit coupling, in PySCF (4 atoms): 17 s on 4 vCPUs (AMD EPYC).", "ωB97X-D3(BJ) relaxations of an anion, with its vibrations, and its single points in four functionals and with spin–orbit coupling, in PySCF (4 atoms): 29 s on 4 vCPUs (AMD EPYC).", "a repeat of two charges' ωB97M-V single points, for the orbital between them, in PySCF (17 atoms): 183 s on 8 vCPUs (AMD EPYC)."]}